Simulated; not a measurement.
{"formula": "Lu6Co30P19", "space_group": "P-6", "property": "orbital make-up of the electronic states", "method": {"name": "r²SCAN, with Löwdin's projections of the states", "program": "our DFT code", "known_error": "In our tests on 61 crystals, our DFT code and VASP agreed within 0.05 eV on a centre and 1 point on a share nine times in ten, but another choice of orbitals often changes a share by 10 to 60% of itself, and typically moves a centre by 0.1 eV, or by 0.3 for an early metal's d and 0.7 for a metal's p."}, "notes": ["Our DFT code projects the states on free atoms' orbitals, made orthogonal by Löwdin's method, and our own script averages over energy, so counts and shares are approximate.", "A shell's centre is the mean energy of the middle 80% of its filled states, over all its element's atoms, and its marks are the means around their 10% and 90% points. Its count includes its share of the bonds, so a formally empty shell has one too.", "Energies are from the Fermi level, and states are counted down to −12 eV, or −17 for Lu 5d and P 3p. A shell may have gaps between its marks, so its centre is a mean and needn't be a level. Weight in a distant band can pull a mark far out, and the centre too.", "Densities of states are of both spins, and are converged to about 5%, except beside narrow peaks and in dips. Those at the Fermi level are averaged over about 0.1 eV, so beside a steep edge they take in its tail.", "The rest of the states lies in shells that aren't named, such as most elements' outer s, or in no orbital, as between the atoms. Most metals' empty p shells aren't projected on, so their neighbours' counts and shares take in part of that weight.", "The d shell of Lu is wide enough to take in part of the neighbours' states, so its weight in the filled states and at the Fermi level can be too high.", "r²SCAN puts Lu's filled 4f levels too high, so their centre is too shallow.", "These states are calculated without spin–orbit coupling, which would split Lu 4f.", "The remaining notes are on the crystal's structure and ground state.", "r²SCAN puts the magnetic metals Cr, Fe and Co too low in energy beside many of their compounds, so one that has been made can seem unstable, most of all where that element is among its competing phases.", "r²SCAN can give a metal moments that are too large, or that the real one lacks, and can choose the wrong order."], "caution": "The crystal's structure or ground state is in some doubt; see the notes after the results.", "values": {"filled_shells": {"Lu 5d": {"electrons_per_atom": 2.6, "centre_eV": null, "lower_mark_eV": null, "upper_mark_eV": -0.8}, "Lu 4f": {"electrons_per_atom": 14.0, "centre_eV": -4.61, "lower_mark_eV": -4.8, "upper_mark_eV": -4.5}, "Co 3d": {"electrons_per_atom": 7.9, "centre_eV": -2.26, "lower_mark_eV": -4.8, "upper_mark_eV": -0.8}, "P 3p": {"electrons_per_atom": 3.7, "centre_eV": -5.5, "lower_mark_eV": -7.5, "upper_mark_eV": -2.5}}, "states_at_the_fermi_level_per_eV_per_atom": 0.32, "mean_states_per_eV_per_atom_in_ranges_from_the_fermi_level": {"−1.5 to 0 eV": 1.04, "−0.3 to 0 eV": 0.43, "0 to 0.3 eV": 0.3, "0 to 1.5 eV": 0.51}, "shares_at_the_fermi_level_percent": {"Co 3d": 72, "P 3p": 13, "Lu 5d": 9, "the rest": 6}, "states_at_the_fermi_level_per_eV_per_atom_of_its_element": {"Lu 5d": 0.25, "Lu 4f": 0.003, "Co 3d": 0.42, "P 3p": 0.12}}, "structure": {"cell": {"a": 14.483, "c": 3.544}, "sites": [["Lu", "3j", 0.0961, 0.3924, 0], ["Lu", "3k", 0.3913, 0.2956, 0.5], ["Co", "3j", 0.0274, 0.1569, 0], ["Co", "3j", 0.046, 0.7749, 0], ["Co", "3j", 0.2252, 0.6526, 0], ["Co", "3j", 0.4176, 0.152, 0], ["Co", "3j", 0.5368, 0.463, 0], ["Co", "3k", 0.0745, 0.5374, 0.5], ["Co", "3k", 0.1354, 0.1119, 0.5], ["Co", "3k", 0.1515, 0.7352, 0.5], ["Co", "3k", 0.2741, 0.0502, 0.5], ["Co", "3k", 0.5734, 0.2248, 0.5], ["P", "1a", 0, 0, 0], ["P", "3j", 0.0612, 0.6297, 0], ["P", "3j", 0.2586, 0.1378, 0], ["P", "3j", 0.5469, 0.3175, 0], ["P", "3k", 0.1203, 0.2575, 0.5], ["P", "3k", 0.2298, 0.5469, 0.5], ["P", "3k", 0.4325, 0.0613, 0.5]], "relaxed_in": "r²SCAN", "starting_structure": "a calculated one from the Materials Project"}, "ground_state": {"method": "r²SCAN", "program": "our DFT code", "energy_above_hull_meV_per_atom": 6, "magnetic_order": "ferrimagnetic", "kind_of_order_is_decided_in_this_method": false}, "notes_on_the_results": {"notes": ["Part of Lu 5d lies far down, among the s bands, which pull its lower mark down to −11.2 eV, and can pull its centre too, which comes out at −4.11 eV, so neither is given as a value.", "Within 1.5 eV of the Fermi level the density of states, per eV and atom and averaged over about 0.1 eV, is highest (1.89) at −1.45 eV. Within 1.5 eV of the Fermi level it is lowest (0.28) at +0.15 eV.", "The remaining notes are on the crystal's structure and ground state.", "The magnetic order is undecided, since the lowest states are too close to rank with confidence.", "In its magnetic order, a distortion shifts atoms by up to 0.01 Å, which is averaged out in the structure that is given."]}, "run_times": {"this_property": ["Our DFT code, r²SCAN single point with density of states (55 atoms, 90 k-points, 684-point k-mesh for the density of states, spin-polarised): 2.2 h on 16 vCPUs (Intel Xeon)."]}}